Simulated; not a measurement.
{"formula": "Mn7(PO4)6", "space_group": "P-1", "property": "Bader charges", "method": {"name": "r²SCAN+U (U = 1.7 eV on Mn), with Bader's analysis of the density", "program": "our DFT code", "known_error": "In our tests on over 100 crystals, our DFT code's and VASP's mean charges of an element differed by 0.01 e in the median, and by about 0.3 e at most, in perchlorates, where our DFT code's match a calculation with all the electrons."}, "notes": ["Sites are numbered by element in the order of the structure's list, and are given only where an element's atoms differ by 0.05 e or more.", "A Bader charge is not an oxidation state: in a salt it's usually smaller, and in an alloy it also counts how the atoms share the space.", "Our own script averages the atoms' charges, and gives any maximum of the density on a bond between two like atoms of a non-metal or metalloid to those atoms.", "The remaining notes are on the crystal's structure and ground state.", "In our tests on oxides of divalent Mn or Ni, the gap in r²SCAN with a U was mostly too narrow, by up to 1.8 eV.", "r²SCAN+U can choose the wrong magnetic order, or give one to a crystal that really has none."], "caution": "The crystal's structure or ground state is in some doubt; see the notes after the results.", "structure": {"cell": {"a": 6.337, "b": 8.335, "c": 9.147, "alpha": 100.45, "beta": 108.38, "gamma": 103.17}, "sites": [["Mn", "1a", 0, 0, 0], ["Mn", "2i", 0.0631, 0.7544, 0.5441], ["Mn", "2i", 0.269, 0.8007, 0.2547], ["Mn", "2i", 0.3659, 0.4457, 0.1069], ["P", "2i", 0.1092, 0.6115, 0.8518], ["P", "2i", 0.2376, 0.1642, 0.7733], ["P", "2i", 0.392, 0.2248, 0.3654], ["O", "2i", 0.0186, 0.2041, 0.6654], ["O", "2i", 0.1019, 0.6113, 0.6836], ["O", "2i", 0.1156, 0.5217, 0.1606], ["O", "2i", 0.1454, 0.7821, 0.9625], ["O", "2i", 0.2279, 0.2009, 0.9434], ["O", "2i", 0.2246, 0.9808, 0.7142], ["O", "2i", 0.2413, 0.2571, 0.4621], ["O", "2i", 0.2731, 0.0511, 0.2376], ["O", "2i", 0.3123, 0.5347, 0.9222], ["O", "2i", 0.3678, 0.7711, 0.5135], ["O", "2i", 0.4414, 0.3689, 0.2866], ["O", "2i", 0.461, 0.2842, 0.7747]], "relaxed_in": "r²SCAN+U (U = 1.7 eV on Mn)", "starting_structure": "a calculated one from the Alexandria database"}, "values": {"mean_charges_e": {"Mn": 1.8, "P": 3.89, "O": -1.5}, "charges_of_unlike_sites_e": {"Mn1": 1.63, "Mn2": 1.94, "Mn3": 1.62, "Mn4": 1.94, "O1": -1.48, "O2": -1.47, "O3": -1.5, "O4": -1.56, "O5": -1.52, "O6": -1.54, "O7": -1.46, "O8": -1.56, "O9": -1.44, "O10": -1.47, "O11": -1.44, "O12": -1.53}, "mean_basin_volumes_Å3": {"Mn": 9.4, "P": 2.8, "O": 14.3}}, "ground_state": {"method": "r²SCAN+U", "program": "our DFT code", "energy_above_hull_meV_per_atom": 5, "magnetic_order": "ferrimagnetic", "kind_of_order_is_decided_in_this_method": false}, "notes_on_the_results": {"notes": ["The remaining notes are on the crystal's structure and ground state.", "The magnetic order is undecided, since the lowest states are too close to rank with confidence.", "The gap depends on the order: in r²SCAN+U and on the same k-points, another state, with opposed spins and no net moment, has a gap that is 0.31 eV wider."]}, "run_times": {"this_property": ["Our DFT code, r²SCAN+U single point with Bader charges (37 atoms, 96 k-points, spin-polarised): 2.4 min on 16 vCPUs (AMD EPYC)."]}}